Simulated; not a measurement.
{"formula": "KNaCdO2", "space_group": "C2/c", "property": "spin–orbit splittings at the band edges", "method": {"name": "r²SCAN with spin–orbit coupling", "program": "dft", "known_error": "In our tests on 11 semiconductors with no atom heavier than tellurium, r²SCAN's split-off energies were typically 5% under the measured ones (in Carrier and Wei, arXiv:cond-mat/0403409), while its gaps are usually too narrow, and its spin splittings have had only one test against measurement (Sakano et al., arXiv:1205.3005)."}, "notes": ["The bands, and so the gap, were made self-consistent with spin–orbit coupling, with no atom moved.", "The crystal has an inversion, which with time reversal keeps every level twofold, so no band's spins are split.", "The remaining notes are on the crystal's structure and ground state.", "The gap of an oxide of Zn, Cd, In or tetravalent Sn in r²SCAN is often half the real one."], "structure": {"cell": {"a": 7.62, "b": 9.839, "c": 5.897, "beta": 129.12}, "sites": [["K", "4e", 0, 0.0997, 0.25], ["Na", "4e", 0, 0.4667, 0.25], ["Cd", "4e", 0, 0.7547, 0.25], ["O", "8f", 0.2159, 0.3762, 0.1493]], "relaxed_in": "r²SCAN", "starting_structure": "a calculated one, made by putting other elements into a structure from the Materials Project or the Crystallography Open Database and relaxing it with the learned potential PET-OMat"}, "values": {"r²SCAN_gap_without_the_coupling_eV": 1.63, "r²SCAN_gap_with_the_coupling_eV": 1.63, "valence_top_at": "Γ", "conduction_bottom_at": "Γ", "valence_spin_splitting_meV": 0, "valence_spin_splitting_coefficient_α_eV_Å": 0, "conduction_spin_splitting_meV": 0, "conduction_spin_splitting_coefficient_α_eV_Å": 0}, "ground_state": {"method": "r²SCAN", "program": "dft", "energy_above_hull_meV_per_atom": 1, "magnetic_order": "none"}, "notes_on_the_results": {"notes": ["Without the coupling, neither edge is a threefold level that lies clear of the other bands, so no split-off energy is given."]}, "run_times": {"this_property": ["r²SCAN+SOC single point with band energies (10 atoms, 60 k-points, with a search for the band edges over many further k-points): 16 s on 16 vCPUs (AMD EPYC)."]}}